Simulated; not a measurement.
{"formula": "Cs2Hf2O5", "space_group": "C2/m", "property": "effective masses", "method": {"name": "r²SCAN without spin–orbit coupling or phonons, as the bare bands' conductivity masses, averaged over each edge's carriers at 300 K", "program": "The DFT code and BoltzTraP2 26.3.1", "known_error": "We have no test on bands as narrow as its holes', whose masses depend strongly on the functional, and whose real carriers often hop as small polarons, while in our tests the electrons' masses of 12 semiconductors were 8% off HSE06's."}, "notes": ["A carrier's mass is the harmonic mean over directions.", "The distance to the next band is the least at one k-point, among the states within 0.1 eV of the edge.", "The remaining notes are on the crystal's structure and ground state.", "The gap in r²SCAN is typically 20 to 30% too narrow, by our tests."], "structure": {"cell": {"a": 12.278, "b": 3.982, "c": 7.591, "beta": 99.89}, "sites": [["Cs", "4i", 0.393, 0, 0.6336], ["Hf", "4i", 0.1449, 0, 0.9136], ["O", "2a", 0, 0, 0], ["O", "4i", 0.1206, 0, 0.664], ["O", "4i", 0.3194, 0, 0.0134]], "relaxed_in": "r²SCAN", "starting_structure": "a calculated one, made by putting other elements into a structure from the Materials Project or the Crystallography Open Database and relaxing it with the learned potential PET-OMat"}, "values": {"electron_mass_mₑ": 0.45, "electron_masses_by_direction_mₑ": {"along b": 0.43, "at 26° from [101]": 0.44, "along [10−1]": 0.49}, "electron_density_of_states_mass_mₑ": 0.45, "effective_density_of_conduction_states_at_300_K_per_cm3": 7.5e+18, "conduction_bottom_at": "Γ", "distance_to_the_next_conduction_band_eV": 0.89, "hole_mass_mₑ": 4.1, "hole_masses_by_direction_mₑ": {"at 13° from the normal to the bc plane": 2.5, "at 13° from c": 3.5, "along b": 16}, "hole_density_of_states_mass_mₑ": 5.7, "effective_density_of_valence_states_at_300_K_per_cm3": 3.4e+20, "valence_top_at": "Γ", "distance_to_the_next_valence_band_eV": 0.09}, "ground_state": {"method": "r²SCAN", "program": "dft", "energy_above_hull_meV_per_atom": 39, "magnetic_order": "none"}, "run_times": {"this_property": ["r²SCAN single point with band energies (9 atoms, 60 k-points, bands at 112 k-points): 25 s on 4 vCPUs (Intel Xeon).", "r²SCAN single point with band energies, 4 runs (9 atoms, 60 k-points): from 7 s to 10 s (both of those: bands at 320 k-points) on 16 vCPUs, summing to 34 s.", "BoltzTraP2, band interpolation and Boltzmann transport (9 atoms, 5 bands, 511 irreducible k-points): 11 s on 4 vCPUs (AMD EPYC).", "Together these used 11 vCPU-minutes."]}}